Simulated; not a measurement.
{"formula": "Sr4FeNbO8", "space_group": "Cmmm", "property": "Raman spectrum", "method": {"name": "harmonic modes at Γ, from force constants by displacements in r²SCAN+U", "program": "The DFT code, with our own scripts for the modes and their symmetries", "known_error": "In our tests on 11 magnets with a gap, ten of them with a U, half of 62 measured Raman lines were met within 1.2%, and nine in ten within 3.8%."}, "notes": ["Only a few kinds of bond are examined in naming a mode's motion, so it may also stretch others.", "Scattering by magnons is left out.", "The remaining notes are on the crystal's structure and ground state.", "In our tests on oxides, the gap in r²SCAN with a U missed measured ones by 0.5 eV on average, and was about as often too wide as too narrow.", "r²SCAN+U can choose the wrong magnetic order, or give one to a crystal that really has none."], "caution": "Some of these results are doubtful; see the notes after them.", "values": {"lines_allowed_by_symmetry": 18, "strongest_line_cm-1": null, "strongest_line_percent_of_area": null, "strongest_line_efficiency_1e-9_per_cm_per_sr": null, "total_efficiency_1e-9_per_cm_per_sr": null, "lines": [{"frequency_cm-1": 8, "symmetry": "B3g", "kinetic_energy_and_motion": "O 67%, Sr 33%"}, {"frequency_cm-1": 77, "symmetry": "B1g", "kinetic_energy_and_motion": "Sr 67%, O 33%"}, {"frequency_cm-1": 77, "symmetry": "B2g", "kinetic_energy_and_motion": "O 100%"}, {"frequency_cm-1": 106, "symmetry": "B3g", "kinetic_energy_and_motion": "Sr 86%"}, {"frequency_cm-1": 109, "symmetry": "B1g", "kinetic_energy_and_motion": "Sr 88%"}, {"frequency_cm-1": 137, "symmetry": "B3g", "kinetic_energy_and_motion": "Sr 78%, O 22%"}, {"frequency_cm-1": 166, "symmetry": "Ag", "kinetic_energy_and_motion": "Sr 99%"}, {"frequency_cm-1": 197, "symmetry": "B1g", "kinetic_energy_and_motion": "O 60%, Sr 40%"}, {"frequency_cm-1": 203, "symmetry": "Ag", "kinetic_energy_and_motion": "Sr 100%"}, {"frequency_cm-1": 249, "symmetry": "B3g", "kinetic_energy_and_motion": "O 98%"}, {"frequency_cm-1": 253, "symmetry": "B1g", "kinetic_energy_and_motion": "O 97%"}, {"frequency_cm-1": 388, "symmetry": "B3g", "kinetic_energy_and_motion": "O 100%"}, {"frequency_cm-1": 397, "symmetry": "B1g", "kinetic_energy_and_motion": "O 99%"}, {"frequency_cm-1": 427, "symmetry": "Ag", "kinetic_energy_and_motion": "O 100%"}, {"frequency_cm-1": 466, "symmetry": "Ag", "kinetic_energy_and_motion": "O 100%"}, {"frequency_cm-1": 579, "symmetry": "Ag", "kinetic_energy_and_motion": "O 100%; stretches Nb–O"}, {"frequency_cm-1": 601, "symmetry": "B2g", "kinetic_energy_and_motion": "O 100%; stretches Nb–O and Fe–O"}, {"frequency_cm-1": 835, "symmetry": "Ag", "kinetic_energy_and_motion": "O 100%; stretches Nb–O and Fe–O"}], "optical_modes_by_where_symmetry_allows_them": {"Raman": "6Ag + 5B1g + 2B2g + 5B3g", "infrared": "7B1u + 6B2u + 7B3u", "neither Raman nor infrared": "Au"}}, "structure": {"cell": {"a": 5.593, "b": 12.662, "c": 5.589}, "sites": [["Sr", "4i", 0, 0.3525, 0], ["Sr", "4j", 0, 0.1448, 0.5], ["Fe", "2a", 0, 0, 0], ["Nb", "2c", 0.5, 0, 0.5], ["O", "4i", 0, 0.1617, 0], ["O", "4j", 0, 0.34, 0.5], ["O", "8o", 0.2521, 0, 0.2535]], "relaxed_in": "r²SCAN+U (U = 2.5 eV on Fe)", "starting_structure": "a guess, made by putting other elements into another crystal's structure, and relaxing or resizing it with learned potentials"}, "ground_state": {"method": "r²SCAN+U", "program": "dft", "energy_above_hull_meV_per_atom": 0, "magnetic_order": "antiferromagnetic"}, "notes_on_the_results": {"notes": ["The lines' areas aren't calculated. The DFT code gives a magnet's only in a GGA, and in PBEsol without a U this one has no gap, or almost none.", "The lowest frequency is too near zero to tell whether the crystal would distort, since for such a vibration a real one under 20 cm⁻¹ can't be told from an imaginary one.", "In its harmonic spectrum, by frozen waves, a mode at Γ or on the zone's boundary is too soft, beside the calculation's noise, to be sure of its frequency or that it's real."]}, "run_times": {"this_property": ["r²SCAN+U finite-difference Γ-point phonons with their ground state (28 atoms, 45 k-points, spin-polarised): 9.5 min on 16 vCPUs (AMD EPYC).", "PBEsol single point (28 atoms, 24 k-points, spin-polarised): 30 s on 4 vCPUs (Intel Xeon).", "Together these used 2.6 vCPU-hours."]}}